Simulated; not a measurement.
{"formula": "SnV3O8", "space_group": "P1", "property": "piezoelectric response", "method": {"name": "PBEsol+U (U = 2.4 eV on V), from the Berry phases and stresses of strained cells, the Born charges and the vibrations at Γ, at 0 K, in its magnetic order", "program": "dft", "known_error": "In our tests of r²SCAN on three crystals like wurtzite, d₃₃ was 2 to 20% from the measured one, and a soft crystal's coefficients, or those whose electrons' and atoms' parts largely cancel, can be much further off; none of those tests was in PBEsol+U."}, "notes": ["The coefficients are the independent ones of one domain, in Voigt's notation, with x along a and y in the plane of a and b. e is for a held strain, and d for a free crystal.", "The values leave out spin–orbit coupling.", "The remaining notes are on the crystal's structure and ground state.", "r²SCAN+U can choose the wrong magnetic order, or give one to a crystal that really has none.", "A U can give moments to a compound with one d electron that really has none, as it does the metal SrVO₃, and VO₂, whose ions really pair.", "With a U, an order of the d orbitals can distort a crystal far more than it really does."], "caution": "The crystal's structure or ground state is in some doubt; see the notes after the results.", "structure": {"cell": {"a": 4.539, "b": 4.972, "c": 5.483, "alpha": 90.22, "beta": 90.04, "gamma": 90.85}, "sites": [["Sn", "1a", 0, 0, 0], ["V", "1a", 0.0062, 0.4904, 0.6553], ["V", "1a", 0.5017, 0.9858, 0.4983], ["V", "1a", 0.5078, 0.4944, 0.1701], ["O", "1a", 0.2358, 0.837, 0.7012], ["O", "1a", 0.2394, 0.3549, 0.9584], ["O", "1a", 0.2688, 0.3345, 0.4665], ["O", "1a", 0.2948, 0.8274, 0.221], ["O", "1a", 0.7221, 0.1822, 0.234], ["O", "1a", 0.7328, 0.6705, 0.454], ["O", "1a", 0.7736, 0.1721, 0.709], ["O", "1a", 0.7741, 0.6469, 0.9473]], "relaxed_in": "r²SCAN+U (U = 1 eV on V)", "starting_structure": "a calculated one from the Alexandria database"}, "values": {"largest_longitudinal_e_C_per_m2": 1.79, "largest_longitudinal_d_pC_per_N": 6.2, "largest_shear_d_pC_per_N": 11.7, "size_of_hydrostatic_d_pC_per_N": 6.2, "largest_longitudinal_g_mV_m_per_N": 22.4, "largest_thickness_coupling_k2_percent": 3.4, "largest_shear_thickness_coupling_k2_percent": 3.1, "largest_clamped_film_e31f_C_per_m2": 1.18, "largest_harvesting_figure_GPa": 6.0, "e_C_per_m2": {"e11": 0.71, "e12": 1.1, "e13": 1.09, "e14": -0.11, "e15": -0.87, "e16": 0.23, "e21": -0.21, "e22": -0.12, "e23": -0.21, "e24": -0.16, "e25": -0.03, "e26": 0.31, "e31": -0.23, "e32": -0.71, "e33": -0.94, "e34": -0.23, "e35": 0.14, "e36": -0.37}, "d_pC_per_N": {"d11": -0.4, "d12": 2.1, "d13": 3.4, "d14": -1.2, "d15": -9.7, "d16": 2.6, "d21": -0.5, "d22": -0.1, "d23": -0.3, "d24": -1.9, "d25": -0.4, "d26": 2.5, "d31": 2.2, "d32": -1.7, "d33": -3.7, "d34": -2.6, "d35": 2.1, "d36": -3.2}}, "ground_state": {"method": "r²SCAN+U", "program": "dft", "energy_above_hull_meV_per_atom": 32, "magnetic_order": "ferromagnetic"}, "notes_on_the_results": {"notes": ["Perturbation theory here doesn't take r²SCAN+U with spin, so the crystal was relaxed again in PBEsol+U, with a U of 2.4 eV on V. These results are for that crystal, and the structure that is given is the one from which it began. The new cell is the same size, and its gap on the k-mesh is 0.91 eV. Part of any difference from a crystal whose values are in another functional is then the functional's.", "Elastic constants, with the atoms free and no field: C₁₁ = 287, C₁₂ = 156, C₁₃ = 160, C₂₂ = 345, C₂₃ = 128, C₃₃ = 311, C₄₄ = 91.9, C₅₅ = 98.2 and C₆₆ = 126 GPa, among others.", "The longitudinal e is largest in size along (x, y, z) = (−0.72, −0.20, 0.67), at −1.79 C/m². Of that, +0.09 comes from the electrons with the atoms held, and −1.88 from the atoms' shifts.", "A plate's most nearly longitudinal thickness vibration has a coupling k² of up to 3.4%, with the plate's normal along (x, y, z) = (−0.69, −0.14, 0.71). Along it, the static permittivity with the cell held is 34.3, and the stiffness against stretching is 300 GPa. A shear thickness vibration's k² is up to 3.1%, with the normal along (x, y, z) = (0.99, 0.06, −0.11).", "In a film that its substrate holds in the plane, the transverse coefficient e₃₁,f, which is the charge on its faces for a stretch in the plane, is up to 1.18 C/m² in size, with the film's normal along (x, y, z) = (0.94, −0.28, 0.22). The harvesting figure e₃₁,f²/ε is up to 6.0 GPa, with the normal along (x, y, z) = (0.90, −0.30, 0.31), where the film's relative permittivity is 25.5.", "In size, the largest longitudinal d is 6.2 pC/N, along (x, y, z) = (−0.61, −0.18, 0.78). The largest voltage coefficient g of a plate with electrodes on its faces, which is d over the free crystal's permittivity, both along its normal, is 22.4 mV m/N, along (x, y, z) = (−0.26, 0.36, 0.90). The largest shear coefficient of any cut is 11.7 pC/N in size, with the field along (x, y, z) = (−0.96, 0.00, 0.29), and the shear in a plane that contains the field. The hydrostatic coefficient, which is the polarisation that an equal pressure on all sides gives, is 6.2 pC/N in size.", "The remaining notes are on the crystal's structure and ground state.", "The crystal's relaxation began in space group P2 with 12 atoms in the primitive cell, and didn't keep that symmetry."]}, "run_times": {"this_property": ["PBEsol+U single point, 4 runs (12 atoms, spin-polarised): from 24 s to 96 s (both of those: 48 k-points, light settings) on 4 vCPUs (AMD EPYC), summing to 4.1 min.", "PBEsol+U single point (12 atoms, 384 k-points, spin-polarised): 1.9 min on 16 vCPUs (AMD EPYC).", "PBEsol+U search for the lowest filling of the orbitals, 2 runs (12 atoms, 24 k-points, spin-polarised, light settings): 63 to 79 s each on 4 vCPUs (AMD EPYC).", "PBEsol+U relaxation, stopped by an error (12 atoms, 144 k-points, spin-polarised, 30 steps): 5.4 min on 16 vCPUs (AMD EPYC).", "PBEsol+U relaxation, 2 runs (12 atoms, spin-polarised, 2 steps): 32 s (144 k-points) and 77 s (300 k-points) on 16 vCPUs (AMD EPYC).", "PBEsol+U single point with band energies, 3 runs (12 atoms, 300 k-points, spin-polarised): from 17 s (bands at 38 k-points) to 45 s (bands at 30 k-points) on 16 vCPUs (AMD EPYC), summing to 96 s.", "PBEsol+U DFPT Γ-point phonons, permittivity and Born charges with their ground state (12 atoms, 180 k-points, 288-point k-mesh for the field's response in a reduced basis, spin-polarised): 33 min on 16 vCPUs (AMD EPYC).", "PBEsol+U single point with Berry-phase polarisation, 13 runs (12 atoms, 810 k-points, spin-polarised): 80 s to 4.1 min each on 16 vCPUs (AMD EPYC), summing to 29 min.", "Together these used 20 vCPU-hours."]}}